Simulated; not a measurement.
{"material": "amorphous SiO₂/largely crystalline HfO₂ with an oxide layer of 75% P and 25% Li", "family": "dipole layers between amorphous silica and largely crystalline hafnia", "design": {"dopant": "Li", "codopant": "P", "share": 75}, "added_cations_1e14_per_cm2": {"Li": 1.81, "P": 5.44}, "method": "Learned potentials made this structure. NEP89 quenched the two films, and PET-MAD relaxed them, and then, with every mass set to 25 u, melted the middle of the stack at 5000 K, held it at 3200 K for 4.5 ps, cooled it to 1400 K in 9 ps and then to 100 K, and relaxed it. r²SCAN at 500 eV (PAW, Γ point, dipole correction) then relaxed it for up to 12 steps, towards 0.12 eV/Å. Atoms tagged 0 stayed where the potentials put them, and those tagged 2 moved as one body. The undoped stacks' and crystalline oxides' values were calculated beforehand in the DFT code, with the same PAW files. A threshold shift is the vacuum step of a blank, which is the same stack with a layer of HfO₂, less this stack's. In trials with P alone, no chain of bonds joined the silica to the hafnia in 3 of 16 cells. The shift of such a cell is that of two separate faces with the oxide between them, and not of a bonded gate stack.", "check_against_measurements": "This method missed its check: for six elements, differences between mean shifts were 0.32 V off, where 0.25 was allowed and predicting no change gives 0.44. That supports a large change's direction, and not its size. The other quantities are unchecked. No measured shift was compared for Li. No measured shift was compared for P.", "limits": "There is no silicon channel, gate metal or fixed charge, and the layer was put at the interface by hand. The potentials have no explicit long-range electrostatics. PET-MAD's energies favour large dipoles more than r²SCAN's do, so it probably exaggerates differences between layers. The slab's free faces can set its gap. The melt's height is fixed by an assumed volume for each oxide, which the added thickness mostly repeats.", "note": "This is one small glass. Its step scatters from glass to glass by 0.6 to 1.2 V, depending on the layer, so only the mean of many is a prediction. A state's shares are as the DFT code divides it among the atoms, and another division would give other shares.", "zero_of_the_shifts": "The blank only adds HfO₂ to HfO₂, which should shift nothing, yet its vacuum step lies 0.26 ± 0.05 V from that of the stack with no layer, for an unknown cause. So the zero of these shifts is unsure by about that much, and those from the blank were mostly more negative than the measured ones.", "threshold_shift_of_all_cells_V": {"mean": -0.681, "standard_error": 0.123, "cells": 127, "mean_from_the_stack_with_no_layer": -0.417}, "r2SCAN": {"vacuum_step_hafnia_less_silica_eV": -1.357, "slab_gap_eV": 4.231, "highest_filled_state_shares": {"O": 0.94, "Si": 0.0, "Hf": 0.06, "P": 0.0, "Li": 0.0}, "lowest_empty_state_shares": {"O": 0.4, "Si": 0.0, "Hf": 0.6, "P": 0.0, "Li": 0.0}, "threshold_shift_V": 0.067, "largest_force_left_eV_per_angstrom": 0.104, "dopants": {"Li": {"effective_coordination_number": 3.55, "oxygen_bond_angstrom": 1.931, "share_of_its_oxygens_on_Si": 0.0, "share_of_its_oxygens_on_Hf": 0.75}, "P": {"effective_coordination_number": 3.92, "oxygen_bond_angstrom": 1.536, "share_of_its_oxygens_on_Si": 0.13, "share_of_its_oxygens_on_Hf": 0.74}}, "Si_O_Si_bridges": 46, "oxygens_on_one_Si": 4, "O_O_bonds": 0}, "structure_from_the_learned_potentials": {"cell_angstrom": [10.5, 10.5, 30.0], "elements": "O Si O Si O O O Si Si Si Si O O O O O O O Si O O O O O O O O Si Si O O O Si Si Si Si O O O O O Si O Si Si O O Si O O O Si Si Si O O Si O O O O O O O O O O Si Si O O Si O O O Hf Hf O O O O Hf Hf O O Hf O O O Hf Hf O Hf O O O O O O Hf Hf Hf O Hf Hf O O O O O O O O O Hf Hf Hf O O O O Hf Hf O O O Hf O O Hf O Hf Hf O Hf O O O O Hf O O O O O O O O P Li Li O O P O O O O O P O O P P P O O O", "tags": "000111001000100001110011001000101100001100001110000111111100111110111110122111221122221221111121112222111211111111122221222222111121212122122222111111111111111111111111", "positions_angstrom": [[5.39, 8.342, 5.952], [2.246, 3.444, 6.036], [2.34, 6.485, 8.02], [3.508, 9.001, 11.006], [9.096, 5.21, 10.816], [6.687, 0.554, 14.85], [1.194, 2.421, 5.319], [0.856, 8.887, 6.535], [7.768, 4.492, 10.218], [4.861, 2.137, 6.651], [2.404, 6.354, 6.391], [0.125, 1.775, 7.644], [9.482, 9.609, 10.716], [1.341, 10.381, 6.097], [5.27, 7.155, 8.268], [6.27, 3.005, 6.663], [5.158, 4.375, 8.511], [3.188, 3.835, 9.962], [1.91, 1.256, 11.24], [5.599, 6.81, 12.921], [3.773, 2.955, 5.744], [7.704, 4.504, 8.547], [8.645, 0.121, 13.026], [4.007, 4.832, 12.19], [3.962, 6.274, 6.023], [1.108, 8.76, 8.132], [2.451, 8.054, 10.245], [6.443, 4.4, 7.516], [5.823, 9.786, 6.566], [7.312, 9.922, 5.977], [7.26, 0.451, 10.196], [1.628, 7.661, 5.796], [5.562, 5.317, 12.314], [6.746, 1.798, 10.922], [0.986, 2.712, 8.624], [5.941, 8.342, 9.124], [6.418, 5.698, 6.524], [5.719, 9.681, 8.195], [2.959, 0.029, 11.056], [0.287, 9.168, 13.16], [4.353, 1.982, 8.202], [0.433, 1.247, 6.14], [5.031, 0.62, 6.093], [8.786, 10.09, 6.53], [9.936, 10.196, 12.172], [4.976, 8.685, 10.379], [3.716, 8.572, 12.544], [1.553, 7.498, 9.034], [9.752, 8.802, 6.267], [9.444, 0.815, 5.678], [1.853, 4.984, 5.701], [2.753, 4.042, 11.506], [0.146, 5.141, 10.327], [5.135, 8.321, 13.269], [0.476, 0.897, 11.904], [2.505, 2.532, 12.083], [7.049, 0.217, 13.352], [5.348, 2.45, 10.451], [0.121, 3.906, 9.271], [8.699, 10.322, 8.145], [7.503, 8.365, 9.534], [6.453, 5.189, 10.95], [6.338, 4.373, 13.428], [0.376, 6.604, 9.673], [1.589, 1.728, 9.733], [2.088, 3.343, 7.635], [1.328, 4.856, 11.442], [8.277, 9.826, 9.631], [4.476, 3.153, 9.294], [7.862, 2.942, 10.685], [6.484, 1.44, 12.458], [5.295, 6.881, 6.666], [8.112, 1.003, 17.103], [7.778, 0.489, 24.677], [7.45, 9.239, 22.864], [3.368, 6.535, 18.273], [7.585, 5.75, 20.137], [0.886, 9.665, 18.376], [10.219, 0.494, 24.626], [4.921, 9.245, 22.668], [1.605, 8.315, 15.131], [0.454, 7.978, 16.836], [1.087, 3.988, 23.153], [2.527, 3.987, 24.679], [4.968, 7.493, 24.626], [8.924, 5.739, 24.253], [0.95, 3.61, 20.926], [7.778, 3.988, 24.681], [2.2, 2.238, 22.865], [9.649, 2.4, 20.681], [6.282, 1.471, 16.551], [3.94, 3.297, 20.481], [8.008, 7.024, 16.79], [9.138, 8.778, 17.381], [2.528, 0.488, 24.679], [5.029, 4.88, 15.474], [2.026, 0.219, 14.22], [10.237, 1.914, 18.775], [7.45, 2.24, 22.866], [3.672, 5.738, 24.254], [3.673, 9.237, 24.252], [6.337, 3.99, 23.154], [6.168, 7.433, 21.02], [4.41, 5.172, 20.745], [0.54, 5.714, 19.944], [2.2, 9.239, 22.864], [1.291, 6.889, 18.282], [6.381, 8.213, 16.592], [7.572, 5.825, 18.206], [2.623, 5.623, 19.98], [0.509, 4.246, 18.215], [6.288, 4.293, 21.033], [6.07, 0.544, 21.02], [4.739, 8.618, 14.813], [5.064, 9.109, 20.54], [1.086, 0.489, 23.153], [8.924, 2.239, 24.254], [10.219, 3.994, 24.623], [10.173, 2.246, 22.669], [8.366, 0.811, 20.097], [7.778, 7.488, 24.678], [1.088, 7.489, 23.151], [8.923, 9.238, 24.253], [2.528, 7.487, 24.677], [10.172, 9.248, 22.667], [10.171, 5.748, 22.667], [1.724, 9.294, 20.144], [0.935, 0.639, 20.996], [8.803, 4.064, 20.367], [9.848, 0.288, 17.322], [2.2, 5.737, 22.864], [2.531, 1.992, 20.508], [6.337, 7.489, 23.153], [1.119, 7.576, 20.992], [6.337, 0.488, 23.152], [5.082, 5.922, 19.092], [7.45, 5.738, 22.867], [10.219, 7.494, 24.624], [3.5, 8.242, 19.696], [3.673, 2.238, 24.255], [4.922, 2.244, 22.67], [4.968, 3.993, 24.626], [4.968, 0.49, 24.625], [4.921, 5.747, 22.669], [6.968, 3.257, 15.584], [9.823, 6.6, 16.158], [4.992, 10.301, 16.727], [6.291, 1.634, 18.819], [0.801, 2.786, 17.962], [1.89, 1.964, 14.945], [5.636, 2.587, 20.462], [3.239, 4.899, 17.092], [2.978, 3.425, 15.06], [6.491, 4.546, 14.978], [6.573, 9.63, 19.19], [9.318, 6.643, 20.054], [6.358, 9.308, 12.893], [4.665, 2.794, 16.834], [3.916, 8.05, 17.023], [1.084, 9.602, 14.473], [10.49, 10.026, 15.542], [7.315, 5.772, 15.262], [6.921, 0.547, 19.684], [5.024, 8.836, 16.32], [3.889, 3.903, 16.124], [3.403, 0.142, 20.448], [0.606, 2.102, 16.6], [2.149, 2.337, 18.572]]}, "structure_after_r2SCAN": {"cell_angstrom": [10.5, 10.5, 30.0], "elements": "O Si O Si O O O Si Si Si Si O O O O O O O Si O O O O O O O O Si Si O O O Si Si Si Si O O O O O Si O Si Si O O Si O O O Si Si Si O O Si O O O O O O O O O O Si Si O O Si O O O Hf Hf O O O O Hf Hf O O Hf O O O Hf Hf O Hf O O O O O O Hf Hf Hf O Hf Hf O O O O O O O O O Hf Hf Hf O O O O Hf Hf O O O Hf O O Hf O Hf Hf O Hf O O O O Hf O O O O O O O O P Li Li O O P O O O O O P O O P P P O O O", "tags": "000111001000100001110011001000101100001100001110000111111100111110111110122111221122221221111121112222111211111111122221222222111121212122122222111111111111111111111111", "positions_angstrom": [[5.39, 8.342, 5.952], [2.246, 3.444, 6.036], [2.34, 6.485, 8.02], [3.522, 8.967, 11.017], [9.096, 5.182, 10.819], [6.687, 0.274, 14.831], [1.194, 2.421, 5.319], [0.856, 8.887, 6.535], [7.779, 4.446, 10.22], [4.861, 2.137, 6.651], [2.404, 6.354, 6.391], [0.125, 1.775, 7.644], [9.514, 9.52, 10.69], [1.341, 10.381, 6.097], [5.27, 7.155, 8.268], [6.27, 3.005, 6.663], [5.158, 4.375, 8.511], [3.201, 3.778, 9.972], [1.896, 1.194, 11.237], [5.618, 6.657, 12.944], [3.773, 2.955, 5.744], [7.704, 4.504, 8.547], [8.66, -0.063, 13.018], [4.006, 4.728, 12.213], [3.962, 6.274, 6.023], [1.108, 8.76, 8.132], [2.455, 8.046, 10.24], [6.443, 4.4, 7.516], [5.823, 9.786, 6.566], [7.312, 9.922, 5.977], [7.293, 0.403, 10.203], [1.628, 7.661, 5.796], [5.57, 5.174, 12.327], [6.777, 1.743, 10.937], [0.986, 2.712, 8.624], [5.941, 8.342, 9.124], [6.418, 5.698, 6.524], [5.719, 9.681, 8.195], [2.988, -0.0, 11.068], [0.281, 8.949, 13.139], [4.353, 1.982, 8.202], [0.433, 1.247, 6.14], [5.031, 0.62, 6.093], [8.786, 10.09, 6.53], [9.967, 10.035, 12.176], [4.986, 8.678, 10.379], [3.726, 8.458, 12.532], [1.553, 7.498, 9.034], [9.752, 8.802, 6.267], [9.444, 0.815, 5.678], [1.853, 4.984, 5.701], [2.741, 3.981, 11.51], [0.148, 5.134, 10.334], [5.137, 8.166, 13.261], [0.51, 0.743, 11.944], [2.463, 2.477, 12.08], [7.057, 0.047, 13.315], [5.386, 2.41, 10.452], [0.121, 3.906, 9.271], [8.699, 10.322, 8.145], [7.509, 8.338, 9.504], [6.448, 5.101, 10.951], [6.342, 4.157, 13.376], [0.38, 6.597, 9.677], [1.543, 1.702, 9.747], [2.088, 3.343, 7.635], [1.336, 4.829, 11.434], [8.302, 9.784, 9.623], [4.508, 3.134, 9.306], [7.89, 2.892, 10.683], [6.534, 1.326, 12.466], [5.295, 6.881, 6.666], [8.191, 0.603, 17.089], [7.852, -0.096, 24.696], [7.523, 8.654, 22.882], [3.491, 6.068, 18.276], [7.633, 5.16, 20.087], [0.998, 9.189, 18.39], [10.292, -0.091, 24.645], [4.995, 8.66, 22.686], [1.634, 7.941, 15.049], [0.563, 7.568, 16.82], [1.161, 3.404, 23.171], [2.601, 3.402, 24.698], [5.042, 6.908, 24.644], [8.997, 5.154, 24.271], [0.983, 3.055, 20.935], [7.851, 3.404, 24.7], [2.274, 1.654, 22.883], [9.687, 1.837, 20.705], [6.361, 1.115, 16.563], [3.956, 2.757, 20.596], [8.108, 6.625, 16.766], [9.236, 8.323, 17.439], [2.602, -0.097, 24.697], [5.1, 4.521, 15.483], [2.034, -0.112, 14.28], [10.355, 1.425, 18.816], [7.524, 1.655, 22.884], [3.746, 5.153, 24.272], [3.747, 8.652, 24.271], [6.411, 3.405, 23.172], [6.225, 6.856, 21.028], [4.493, 4.631, 20.755], [0.669, 5.212, 19.918], [2.274, 8.654, 22.883], [1.404, 6.445, 18.268], [6.567, 7.904, 16.412], [7.662, 5.407, 18.164], [2.726, 5.082, 19.942], [0.572, 3.766, 18.235], [6.329, 3.715, 21.05], [6.199, -0.026, 21.038], [4.746, 8.384, 14.82], [5.15, 8.554, 20.562], [1.16, -0.096, 23.172], [8.997, 1.654, 24.273], [10.292, 3.409, 24.641], [10.246, 1.661, 22.687], [8.463, 0.21, 20.008], [7.852, 6.904, 24.697], [1.161, 6.904, 23.169], [8.997, 8.654, 24.272], [2.601, 6.902, 24.695], [10.245, 8.663, 22.685], [10.245, 5.163, 22.686], [1.803, 8.75, 20.152], [1.006, 0.059, 21.016], [8.754, 3.412, 20.324], [9.894, -0.167, 17.391], [2.274, 5.152, 22.883], [2.575, 1.441, 20.509], [6.411, 6.904, 23.171], [1.202, 7.02, 20.993], [6.41, -0.097, 23.171], [5.172, 5.36, 19.084], [7.524, 5.153, 22.885], [10.292, 6.909, 24.642], [3.588, 7.692, 19.736], [3.746, 1.653, 24.273], [4.996, 1.66, 22.689], [5.041, 3.408, 24.644], [5.042, -0.095, 24.643], [4.995, 5.162, 22.687], [7.021, 2.888, 15.469], [9.925, 6.201, 16.146], [5.111, 9.92, 16.796], [6.349, 1.111, 18.861], [0.888, 2.313, 17.985], [1.906, 1.598, 15.034], [5.638, 1.98, 20.6], [3.267, 4.488, 17.043], [3.152, 2.931, 15.061], [6.544, 4.204, 14.93], [6.613, 9.083, 19.171], [9.38, 6.002, 20.121], [6.339, 9.16, 12.838], [4.808, 2.469, 16.917], [4.162, 7.587, 17.056], [1.096, 9.262, 14.477], [10.52, 9.592, 15.592], [7.399, 5.402, 15.24], [6.989, -0.008, 19.666], [5.165, 8.479, 16.309], [4.0, 3.503, 16.129], [3.482, -0.399, 20.462], [0.672, 1.657, 16.622], [2.247, 1.882, 18.574]]}, "run_times": ["melt and quench of 2 cells with the learned potential PET-MAD, 64 runs (168 atoms): 2,181 to 4,657 s each on 4 vCPUs (AMD EPYC, Intel Xeon).", "r²SCAN relaxation, 128 runs (168 atoms): 106 to 568 s each on 16 vCPUs (AMD EPYC, Intel Xeon).", "HSE06 single point, 4 runs (168 atoms): 390 to 736 s each on 16 vCPUs (AMD EPYC, Intel Xeon)."]}